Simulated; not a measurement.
{"formula": "KAg5S3", "space_group": "P-62c", "property": "point defect", "of": {"defect": "K vacancy", "site": ["K", "2a", 0, 0, 0]}, "method": {"name": "r²SCAN supercell at one k-point, searched from several starting structures in PBEsol, corrected for its size, and set against HSE06's band edges", "program": "VASP 6.6.1, with our DFT code for the band edges and the permittivity, and pydefect 0.10.1 for the correction"}, "notes": ["Aligned by the mean electrostatic potential, HSE06's valence-band top lies 0.45 eV below r²SCAN's, and its conduction-band bottom 0.03 eV below r²SCAN's, whose gap is 0.79 eV with the supercell's settings. Unless it is said below, a deep level stays put while those edges move, so its depth changes by that edge's shift.", "The remaining notes are on the crystal's structure and ground state.", "r²SCAN puts Cu's and Ag's filled d levels too high, so such a compound's gap is typically 0.6 to 1.1 eV too narrow, and can close."], "structure": {"cell": {"a": 13.358, "c": 7.929}, "sites": [["K", "2a", 0, 0, 0], ["K", "4f", "1/3", "2/3", 0.0006], ["Ag", "6g", 0.475, 0, 0], ["Ag", "6h", 0.3085, 0.0036, 0.25], ["Ag", "6h", 0.3574, 0.3579, 0.25], ["Ag", "12i", 0.1541, 0.8208, 0.0004], ["S", "6h", 0.0895, 0.8728, 0.25], ["S", "6h", 0.1167, 0.5397, 0.25], ["S", "6h", 0.449, 0.2239, 0.25]], "relaxed_in": "r²SCAN", "starting_structure": "a measured one from the Crystallography Open Database"}, "values": {"host_band_gap_eV": 1.21, "stable_charges": [0, -1], "transition_levels": [{"charges": "0/-1", "above_valence_band_eV": 0.14, "below_conduction_band_eV": 1.06, "kind": "shallow acceptor"}], "formation_energy_with_fermi_level_at_valence_band_top_eV": {"0": 0.96, "-1": 1.1}, "formation_energy_with_fermi_level_in_mid_gap_eV": 0.5, "growth_for_these_energies": {"favours_the_defect": "most", "chemical_potentials_from_elements_at_0_K_eV": {"K": -2.7}, "in_equilibrium_with": ["solid Ag₂S from the Materials Project", "solid AgS₂ (structure by analogy)"]}, "opposite_growth": {"chemical_potentials_from_elements_at_0_K_eV": {"K": -1.83}, "in_equilibrium_with": ["elemental Ag", "solid K₂Ag₄S₃ from the Materials Project"], "adds_to_formation_energy_eV": 0.87}}, "ground_state": {"method": "r²SCAN", "program": "our DFT code", "energy_above_hull_meV_per_atom": 0, "magnetic_order": "none"}, "notes_on_the_results": {"notes": ["Charges from +1 to −1 were calculated, in a supercell of 108 atoms whose images lie 13.4 Å apart. There, at one mean-value k-point, away from Γ, VASP relaxed six defect structures with PBEsol, and then, with r²SCAN, the best at each charge that the defect held. A relaxation stops, often at its first step in the second functional, once it is predicted to gain under 4 meV more in the first or 8 meV in the second, and that gain is counted. One that runs out of steps may have up to 50 meV left. The size correction (after Kumagai and Oba) uses a static permittivity of 8.8 to 10.4 by axis. Of two sites it is on the one that is lowest at a charge of −1, by 0.01 eV in PBEsol. Its other charges were started only there, and on another site its levels may differ.", "The level (0/−1) is shallow: no deeper state of its hole was found by a search that began in PBEsol, and a hydrogen-like model with a calculated band mass of 1 free-electron masses binds it by roughly 0.14 eV.", "At a charge of −1, its 6 nearest S (at first 3.21 Å away) move by under 0.05 Å on average, and its 6 nearest Ag (at first 3.86 Å away) move about 0.05 Å inwards.", "With the Fermi level less than 0.10 eV below the conduction-band bottom its energy is below zero, so it would form until it had pushed the Fermi level back."], "on_the_method": {"known_error": "This sort of defect wasn't checked systematically, but donors' levels deeper than 0.1 eV were 0.4 eV from measured ones on average, and anion vacancies' 0.6 eV; formation energies were 0.5 eV off for Schottky and Frenkel pairs, nearly all in halides, and a like calculation of neutral oxygen vacancies was 0.8 eV off."}}, "run_times": {"this_property": ["Our DFT code, r²SCAN single point (54 atoms, 12 k-points): 67 s on 4 vCPUs (Intel Xeon).", "Our DFT code, HSE06 single point, 2 runs (54 atoms, 12 k-points): 7.3 to 8.2 min each on 32 vCPUs (Intel Xeon).", "Our DFT code, r²SCAN single point with band energies (54 atoms, 36 k-points, bands at 4 k-points): 53 s on 16 vCPUs (Intel Xeon).", "Our DFT code, r²SCAN DFPT Γ-point phonons, permittivity and Born charges with their ground state (54 atoms, 36 k-points, 96-point k-mesh for the density and further k-points of its own for the field's response): 31 min on 16 vCPUs (Intel Xeon).", "pydefect, finite-size charge corrections, 5 runs: 2 to 4 s each on 4 vCPUs (AMD EPYC), summing to 15 s.", "Its runs, timed or not, include those on the perfect crystal, and any on an element, but not those behind its hull of competing phases."]}}